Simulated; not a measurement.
{"formula": "RhPd2Al3", "space_group": "P-3m1", "property": "Bader charges", "method": {"name": "r²SCAN, with Bader's analysis of the density", "program": "our DFT code", "known_error": "In our tests on over 100 crystals, our DFT code's and VASP's mean charges of an element differed by 0.01 e in the median, and by about 0.3 e at most, in perchlorates, where our DFT code's match a calculation with all the electrons."}, "notes": ["A Bader charge is not an oxidation state: in a salt it's usually smaller, and in an alloy it also counts how the atoms share the space.", "Our own script averages the atoms' charges, and gives any maximum of the density on a bond between two like atoms of a non-metal or metalloid to those atoms.", "Electrons between the atoms, as in an electride, count as an atom's unless the density has a maximum there."], "values": {"mean_charges_e": {"Rh": -2.23, "Pd": -1.75, "Al": 1.91}, "mean_basin_volumes_Å3": {"Rh": 22.9, "Pd": 21.1, "Al": 6.1}}, "structure": {"cell": {"a": 4.282, "c": 5.248}, "sites": [["Rh", "1a", 0, 0, 0], ["Pd", "2d", "1/3", "2/3", 0.3313], ["Al", "1b", 0, 0, 0.5], ["Al", "2d", "1/3", "2/3", 0.8386]], "relaxed_in": "r²SCAN", "starting_structure": "a calculated one from the Alexandria database"}, "ground_state": {"method": "r²SCAN", "program": "our DFT code", "energy_above_hull_meV_per_atom": 64, "magnetic_order": "none"}, "run_times": {"this_property": ["Our DFT code, r²SCAN single point with Bader charges (6 atoms, 1,152 k-points): 36 s on 4 vCPUs (Intel Xeon)."]}}